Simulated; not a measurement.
{"formula": "Cd4MnS5", "space_group": "R3m", "property": "band gap", "method": {"name": "HSE06, without phonons or spin–orbit coupling", "program": "dft", "known_error": "In our tests on eight chalcogenides of divalent manganese, HSE06 missed the measured gap by 0.3 eV on average, and was about 1 eV too narrow in the one oxide."}, "notes": ["Whether the gap is direct is judged in the zone of the magnetic cell, which is 4 times as large as the crystal's primitive cell and folds its bands.", "The remaining notes are on the crystal's structure and ground state.", "r²SCAN+rVV10 can choose the wrong magnetic order, or give one to a crystal that really has none."], "caution": "The crystal's structure or ground state is in some doubt; see the notes after the results.", "structure": {"cell": {"a": 4.093, "c": 50.169}, "sites": [["Cd", "3a", 0, 0, 0], ["Cd", "3a", 0, 0, 0.1972], ["Cd", "3a", 0, 0, 0.4013], ["Cd", "3a", 0, 0, 0.5987], ["Mn", "3a", 0, 0, 0.8003], ["S", "3a", 0, 0, 0.1466], ["S", "3a", 0, 0, 0.3509], ["S", "3a", 0, 0, 0.5482], ["S", "3a", 0, 0, 0.7524], ["S", "3a", 0, 0, 0.9496]], "relaxed_in": "r²SCAN+rVV10", "starting_structure": "a calculated one from the Materials Project"}, "values": {"band_gap_eV": 2.32, "gap_type": "direct", "least_direct_gap_eV": 2.32}, "ground_state": {"method": "r²SCAN+rVV10", "program": "dft", "energy_above_hull_meV_per_atom": 13, "band_gap_eV": 1.55, "magnetic_order": "antiferromagnetic"}, "notes_on_the_results": {"notes": ["The remaining notes are on the crystal's structure and ground state.", "Another structure of this formula, one from the Materials Project in space group Cm, lies 6 meV per atom below the crystal.", "A non-collinear magnetic order, of which none was calculated, is likely to be lower.", "In its magnetic order, a distortion shifts atoms by up to 0.01 Å, which is averaged out in the structure that is given."]}, "run_times": {"this_property": ["HSE06 single point with band energies (40 atoms, 9 k-points, bands at 2 k-points, spin-polarised): 3.3 min on 32 vCPUs (Intel Xeon)."]}}